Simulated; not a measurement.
{"formula": "BaBr2", "space_group": "Pnma", "property": "the band gap as a Kohn–Sham gap plus an explicit derivative discontinuity", "method": {"name": "the GLLB-SC potential, starting from the crystal as relaxed in r²SCAN+rVV10", "program": "GPAW 26.7.0", "run_in": "GLLB-SC", "in_general": "Kuisma and colleagues' potential (2010) models exact exchange, and jumps when an electron is added. It runs self-consistently on the ground state's structure, in any antiferromagnetic order, without spin–orbit coupling. Against measured gaps (Tran and Blaha's list, 2017), at measured cells, ours err by 0.35 eV without bias for 29 common s–p semiconductors. They average 0.8 eV too high for 19 wide-gap insulators, and 0.9 too low for four copper(I) compounds. GPAW gives the levels and the discontinuity, and our own scripts find the band edges. Any check in JDFTx uses pseudopotentials from an atomic solver of our own, since it can't read GPAW's files."}, "structure": {"cell": {"a": 8.232, "b": 4.932, "c": 9.921}, "sites": [["Ba", "4c", 0.2487, 0.25, 0.1199], ["Br", "4c", 0.0292, 0.25, 0.8294], ["Br", "4c", 0.1438, 0.25, 0.4312]], "relaxed_in": "r²SCAN+rVV10", "starting_structure": "a measured one from the Crystallography Open Database"}, "values": {"band_gap_in_GLLB-SC_in_eV": 7.4, "excess_of_the_least_direct_gap_over_the_band_gap_in_GLLB-SC_in_eV": 0}, "notes_on_the_results": {"notes": ["Band gap in GLLB-SC, by GPAW, on the structure that r²SCAN+rVV10 gave: 7.40 eV, direct, at Γ.", "The Kohn–Sham levels lie 5.21 eV apart, and the derivative discontinuity raises the empty ones by 2.19 eV.", "Band gap in r²SCAN+rVV10 itself, by our DFT code in the ground state: 4.66 eV, direct, at Γ."]}, "run_times": {"this_calculation": ["GPAW, GLLB-SC ground state and band-edge search (12 atoms, 24 k-points): 9.8 min on 16 vCPUs (AMD EPYC)."]}}